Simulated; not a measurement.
{"formula": "KLiPu2Cl8", "space_group": "P2/m", "property": "refractive index and optical absorption", "method": {"name": "r²SCAN+rVV10 by independent particles, moved to HSE06's gap, without excitons, local fields, phonons or spin–orbit coupling", "program": "dft", "known_error": "We have no test on magnets, and in our tests on 54 other crystals with direct gaps over 1.2 eV, it missed the refractive index measured below the gap by 3% on average."}, "notes": ["Spin–orbit coupling, which is left out, splits a partly filled f shell, and may change the gap and this spectrum markedly.", "The onsets share the error of HSE06's gap. We have no test on such magnets, and in our tests on four magnetic dioxides of actinides HSE06 missed the measured gap by 0.3 eV on average.", "Coordinates of k are in the reciprocal axes of the conventional cell.", "The remaining notes are on the crystal's structure and ground state.", "A partly filled 5f shell has several states in r²SCAN, and a calculation can end in one that is up to 0.1 eV per atom above the lowest, with another gap and another ranking of the magnetic orders.", "r²SCAN puts the filled 5f levels of plutonium too high and the empty ones too low, so the real gap may be much wider than r²SCAN's, as it was by 1.5 to 2 eV in our tests of three dioxides.", "With spin–orbit coupling a gap in r²SCAN+rVV10 is usually too narrow, so it needn't be nearer the real one than the gap without.", "r²SCAN+rVV10 can choose the wrong magnetic order, or give one to a crystal that really has none."], "caution": "Some of these results are doubtful; see the notes after them.", "values": {"refractive_index_at_long_wavelengths": 1.68, "electronic_permittivity": 2.81, "refractive_index_at_589_nm": 1.7, "refractive_index_at_589_nm_by_polarisation": {"at 37° from a": 1.65, "along b": 1.72, "at 40° from c": 1.73}, "birefringence_at_long_wavelengths": 0.071, "birefringence_at_589_nm": 0.077, "abbe_number": 48, "onset_of_direct_absorption_at_1_per_μm_eV": 4.4, "onset_above_band_gap_eV": 0.74, "onset_of_direct_absorption_at_10_per_μm_eV": 6.1, "direct_absorption_at_589_nm_per_μm": 0, "efficiency_of_an_ideal_solar_cell_0.5_μm_thick_by_direct_absorption_percent": 0.0}, "structure": {"cell": {"a": 6.275, "b": 8.552, "c": 6.414, "beta": 93.6}, "sites": [["K", "1a", 0, 0, 0], ["Li", "1b", 0, 0.5, 0], ["Pu", "2l", 0.5, 0.2592, 0.5], ["Cl", "2m", 0.2733, 0, 0.6271], ["Cl", "2n", 0.2646, 0.5, 0.6556], ["Cl", "4o", 0.2413, 0.2841, 0.1562]], "relaxed_in": "r²SCAN+rVV10", "starting_structure": "a calculated one from the Alexandria database"}, "ground_state": {"method": "r²SCAN+rVV10", "program": "dft", "energy_above_hull_meV_per_atom": 94, "magnetic_order": "antiferromagnetic"}, "notes_on_the_results": {"notes": ["Every transition is moved up by 2.55 eV, which makes the least direct gap 3.65 eV, as in HSE06. That is also its band gap.", "The transition across r²SCAN+rVV10's least direct gap, at the zone-boundary point k = (0.5, 0, 0), is forbidden or nearly so: its Kane energy 2|p|²/m is under 0.01 eV. No transition at that point up to 3.0 eV higher has a mean Kane energy of 1 eV.", "Direct absorption that is under 1 per μm, but can still matter in a thick piece, begins at the least direct gap of 3.65 eV.", "Some polarisation reaches 1 per μm at 4.37 eV, but from 4.47 to 5.48 eV none does, and only at 5.88 eV do they all. The first polarisation lies at 44° from c and the last at 21° from a, 70° apart. In between, the strongest absorption falls back to 0.00 per μm, at 5.15 eV.", "Up to 11 eV, the mean ε₂, smoothed by 0.1 eV, has peaks of 2.7 at 6.7 eV, 2.9 at 9.1 eV and 3.2 at 10.0 eV.", "The shift exceeds the gap that it corrects, so the strength of the absorption near the edge is uncertain. Where that absorption is strong, the index is uncertain too, even at long wavelengths. In a magnet one shift for all transitions is crude, and those within an ion's own shell, which colour many such crystals, are missing. With Pu, spin–orbit coupling could lower the edge by anything from almost nothing to about 1.2 eV, and no value from this spectrum is corrected for that. If p, d or f levels of Pu form a band edge, spin–orbit coupling mixes them, which can brighten a weak or forbidden transition, though not one that parity forbids, and can shrink the spread between polarisations. r²SCAN+rVV10 misplaces the f levels of Pu, so the transitions from or to them are unreliable.", "A weaker band lies below the main absorption, and the onset at 1 per μm may be either's.", "The remaining notes are on the crystal's structure and ground state.", "The ground state's moments on plutonium are the spins alone, without the orbital moments that spin–orbit coupling brings. The real moments on plutonium, and their order, may be quite different, or they may vanish."]}, "run_times": {"this_property": ["HSE06 single point with band energies, 2 runs (12 atoms, 24 k-points, bands at 4 k-points, spin-polarised): 4.7 to 5.9 min each on 16 vCPUs (Intel Xeon).", "PBEsol+U single point, 2 runs (12 atoms, 8 k-points, spin-polarised): 30 to 37 s each on 4 vCPUs (Intel Xeon).", "PBEsol+U search for the lowest filling of the orbitals (12 atoms, 8 k-points, spin-polarised, light settings): 2.0 min on 4 vCPUs (Intel Xeon).", "r²SCAN+rVV10 single point with independent-particle optics, 2 runs (12 atoms, 108 k-points, spin-polarised): 2.1 min (1 k-point for the optics, 44 empty bands) and 16 min (85 empty bands, k·p interpolation between the k-points) on 16 vCPUs (Intel Xeon).", "Together these used 7.7 vCPU-hours."]}}